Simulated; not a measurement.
{"formula": "LiTl3Cl6", "space_group": "P2_1/c", "property": "electric field gradients and quadrupole couplings", "method": {"name": "r²SCAN+rVV10", "program": "dft", "known_error": "In our tests on 74 crystals, 83 quadrupole couplings of various elements lay typically 10% from the measured ones, and within 25% four times in five, though small ones can be far off."}, "notes": ["The gradients are for atoms at rest. Vzz is the tensor's principal value of largest size. A coupling is the size of eQVzz/h, for the isotope's tabulated quadrupole moment Q (Stone, IAEA, INDC(NDS)-0833, 2021). A site's number counts its element's sites in the structure's order.", "Spin–orbit coupling is left out, which can move the gradients at and beside Tl. In our tests it moved some heavy elements' by next to nothing, and Bi's in Bi₂Se₃ by over half.", "We haven't compared a gradient at Tl1 and Tl2 with measurement, so the known error doesn't cover it.", "The remaining notes are on the crystal's structure and ground state.", "The gap of a halide in r²SCAN+rVV10 is typically 25 to 35% too narrow, by our tests."], "structure": {"cell": {"a": 7.032, "b": 7.143, "c": 12.373, "beta": 124.38}, "sites": [["Li", "2a", 0, 0, 0], ["Tl", "2d", 0.5, 0, 0.5], ["Tl", "4e", 0.237, 0.0501, 0.7493], ["Cl", "4e", 0.1732, 0.2087, 0.471], ["Cl", "4e", 0.2659, 0.7026, 0.4738], ["Cl", "4e", 0.3057, -0.0009, 0.2485]], "relaxed_in": "r²SCAN+rVV10", "starting_structure": "a calculated one from the Alexandria database"}, "values": {"sites": {"Li": {"Vzz_1e21_V_per_m2": 0.016, "asymmetry": 0.6, "isotope": "7Li", "quadrupole_coupling_size_MHz": 0.016, "highest_NQR_line_MHz": 0.008}, "Tl1": {"Vzz_1e21_V_per_m2": 1.17, "asymmetry": 0.7}, "Tl2": {"Vzz_1e21_V_per_m2": 4.25, "asymmetry": 0.56}, "Cl1": {"Vzz_1e21_V_per_m2": 12.9, "asymmetry": 0.04, "Vzz_axis": "towards a neighbouring Tl", "isotope": "35Cl", "quadrupole_coupling_size_MHz": 25.5, "highest_NQR_line_MHz": 12.7}, "Cl2": {"Vzz_1e21_V_per_m2": 13.0, "asymmetry": 0.05, "Vzz_axis": "towards a neighbouring Tl", "isotope": "35Cl", "quadrupole_coupling_size_MHz": 25.7, "highest_NQR_line_MHz": 12.9}, "Cl3": {"Vzz_1e21_V_per_m2": 12.6, "asymmetry": 0.1, "Vzz_axis": "towards a neighbouring Tl", "isotope": "35Cl", "quadrupole_coupling_size_MHz": 24.9, "highest_NQR_line_MHz": 12.5}}}, "ground_state": {"method": "r²SCAN+rVV10", "program": "dft", "energy_above_hull_meV_per_atom": 4, "magnetic_order": "none"}, "notes_on_the_results": {"notes": ["By Löwdin's projections, Cl1's p orbital along the axis of Vzz holds 1.69 electrons, and the two across it 1.88 each on average; Cl2's p orbital along the axis of Vzz holds 1.69 electrons, and the two across it 1.89 each on average; Cl3's p orbital along the axis of Vzz holds 1.69 electrons, and the two across it 1.88 each on average. These counts move charge from anions to cations, so they compare only between sites with like neighbours, and to about 0.03 electron. In our tests an imbalance of under 0.2 electron followed the gradient poorly."]}, "run_times": {"this_property": ["r²SCAN+rVV10 single point with electric field gradients (20 atoms, 72 k-points): 26 s on 16 vCPUs (Intel Xeon).", "r²SCAN+rVV10 single point (20 atoms, 72 k-points): 25 s on 16 vCPUs (Intel Xeon).", "Together these used 14 vCPU-minutes."]}}